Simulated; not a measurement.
{"subject": "A step of wet etching: the Si–Si bond of Si(SiH₃)(OH)₂–SiH₃, attacked in water by HO₂⁻, as an oxidant, with no further water molecules", "context": "The cluster is a free molecule that stands for one site of silicon, with no lattice to hold it. The etchant is met in the SC-1 clean. Clusters and etchants are crossed systematically, so this needn't be a workable etch, and one step's rate isn't a film's etch rate.", "cluster_smiles": "O[Si:1](O)([SiH3])[SiH3:2]", "etchant_smiles": "[O-:3][OH:4]", "numbered_atoms": "1 is the centre, 2 leaves it, and 3 or an atom like it attacks, and parts from 4. Protons on N, O, S and halogens are free to move, so the names are of the starting forms.", "total_charge": -1, "method": {"search": "A learned potential (OrbMol-v2), with a correction for the solvent that we fitted to DFT, searched at random for the complexes, intermediates and saddles, with protons passing directly or by way of the other molecules. It kept only paths on which the named etchant breaks the named bond, though a water may bind the centre too, and which leave the cluster's other bonds whole. So an attack by another of the molecules, on another bond or on a capping group may be faster. Most of that search ran on a quicker network that we taught to copy the potential, which then refined the lowest. All structures are closed shells, so no path by way of radicals, or of the solid's own electrons and holes, was searched.", "structures_and_vibrations": "B3LYP-D4 in PySCF, in a C-PCM continuum of water with SMD's radii (but at least 2 Å for metals), then converged the lowest candidates, followed each saddle downhill to both its ends by relaxations in short steps, and gave the vibrations, by differences of its forces. Its basis is def2-SVP on H to F, and def2-TZVP on heavier atoms without the main groups' f functions, with diffuse functions on N, chalcogens and halogens. Every structure, vibration and energy here is from DFT or beyond. ", "energies": "Final energies are single points by PySCF, in the def2-TZVPD basis with density fitting, in SMD's continuum of water at 25 °C, with SMD18's radii for Br and I and at least 2 Å for each metal. Elements past Kr have def2's scalar-relativistic core potentials, and there is no other relativity, no spin–orbit coupling and no counterpoise correction. The second continuum is C-PCM, with 1.2 times the van der Waals radii (1.32 Å for H, and at least 2.4 Å for metals) and no surface tensions. The values in a vacuum are on the same structures. There most ions with two or more negative charges don't bind their last electrons, which only the basis holds in. CCSD(T) is a composite estimate of its basis limit in a vacuum, with ωB97M-V's solvation energy added: Hartree–Fock in quadruple zeta, MP2's correlation extrapolated from triple and quadruple zeta (both by PySCF), and Psi4's DLPNO-CCSD(T) less its local MP2 in triple zeta, with its normal cut-offs, but for a tight one on pairs and looser ones on triples. The bases are jun-cc-pV(n+d)Z for H, B to F and Al to Cl, cc-pwCVnZ for the d block, and aug-cc-pwCVnZ less its highest diffuse shell for the heavier p block, with core potentials from Cu on. The d block's outer cores and the heavier p block's d shells are correlated, and other cores are frozen. On 14 small reactions of ours, the local approximation was 0.014 eV (0.6% of their mean size) from canonical CCSD(T) on average, and at most 0.04 eV (3%), and bound every complex a little too weakly.", "charges_and_bond_orders": "Charges, Wiberg's bond orders (both in intrinsic atomic orbitals) and frontier levels are ωB97M-V's in SMD. Atoms are numbered by their lines in that point's own structure, and angles are in degrees.", "free_energies": "A free energy adds to each method's energy the zero-point and thermal terms of a rigid rotor and harmonic oscillator, with Grimme's free-rotor entropy for soft modes, at 1 mol/L. Each state is the lowest arrangement that was found for it, with no symmetry number or entropy of conformers, so values are for one bond. Changes of conformer and of hydrogen bonds, the moves of protons away from an intermediate's centre or within the reactants' and products' complexes, and a metal's uptake of water are all taken to be fast.", "barriers_and_rates": "The barrier is the largest rise in free energy along the path, from the separate reactants, their complex, or any intermediate that is reached before that rise's top. B3LYP-D4, with estimated thermal terms, judges which minima off the path are so reached. But where such a minimum seemed deep enough to raise the barrier, and its way in lay within about 30 kJ/mol of that top, ωB97M-V at 25 °C settles it for all methods. Every method's barrier is along the path that is lowest by ωB97M-V, which needn't be its own lowest. Rates are Eyring's, with no tunnelling or recrossing. The continuum is that of pure water at 25 °C at every temperature, which is a rough stand-in for a hot or concentrated bath, and its own entropy is counted in the energy. Bringing molecules together costs a gas's entropy here, so a barrier from the separate reactants probably grows too fast with temperature, by roughly 15 kJ/mol in 100 K, and these rates give no reliable activation energy."}, "known_errors": "These calculations missed their check against measurements, in every method. On 31 measured rates of molecules in water, ωB97M-V's barriers are 13 kJ/mol (17%) off on average, which is over a hundredfold in rate. It orders 49 of 53 clearly different pairs of molecules' rates rightly, but its differences are about as far off as the measured ones are large. Against 19 etch rates of Si, Ge and their compounds, each taken as one site's barrier, it's 27 kJ/mol (30%) off, and orders only 16 of 21 clear pairs rightly, so it doesn't predict selectivities. Its 22 activation energies are 30 kJ/mol (51%) too low on average. No molecule tested an oxidation, fluoride's attack on Si, or any bond of Si or Ge but Si–O, and nothing tested HfO₂, ZrO₂, a low-k film or any III–V compound but AlN. For Si–Si and Si–H bonds, ωB97M-V's barriers are 4 kJ/mol (5%) off on average against five etch rates of silicon, in baths with no oxidant. The continuum alone hydrates a small ion too weakly, so with few waters the separate reactants lie too high, by tens of kJ/mol where there are none, and the levels above them are too low. The barrier can still be much higher, with so little water to carry a proton or hydrate the group that leaves. In our oxidations by peroxides, ωB97M-V is on average 14 kJ/mol (about 12% of the barrier) above CCSD(T) at 100 highest saddles whose O–O is over 1.7 Å, by up to 49, but on average level with it at 292 shorter ones. So a barrier with a long O–O is probably too high, and its choice between two mechanisms with unlike O–O lengths is unreliable. The products' complex is the lowest oxidised form that was found, which may lie further steps beyond the last saddle. In our own tests, three new searches in place of the one, with an earlier and less thorough way of following them up, moved 102 barriers by 4 kJ/mol (6%) on average, 13 of them by over 10, and by at most 26. Converging and vibrating the structures again in a triple-zeta basis on every atom moved 21 smaller cases' barriers by 1.2 kJ/mol (1.4%) on average, and by at most 4. The forces leave out the grid's response. Adding it, on a finer grid, moved 34 structures' free energies by 0.3 kJ/mol on average (0.4% of a typical barrier), and by at most 3.", "separate_reactants": {"about": "The zero of every level is the cluster alone at 1 mol/L, and the etchant together with its waters at 1 mol/L, each in the continuum.", "cluster": {"centre": "Si2", "centre's_charge": 1.08, "centre's_neighbours": [{"atoms": "Si2–Si5", "group": "SiH₃, which leaves", "length_ang": 2.353, "bond_order": 0.93, "charge": 0.33}, {"atoms": "Si2–O1", "group": "OH", "length_ang": 1.664, "bond_order": 0.75, "charge": -0.91, "hydrogen_bonds_accepted": 0, "angle_from_the_leaving_atom": 111}, {"atoms": "Si2–O3", "group": "OH", "length_ang": 1.664, "bond_order": 0.75, "charge": -0.91, "hydrogen_bonds_accepted": 0, "angle_from_the_leaving_atom": 104}, {"atoms": "Si2–Si4", "group": "SiH₃", "length_ang": 2.353, "bond_order": 0.93, "charge": 0.33, "angle_from_the_leaving_atom": 115}], "highest_filled_eV": -9.265, "lowest_empty_eV": 0.773}, "etchant_with_its_waters": {"molecules": "HO₂⁻", "highest_filled_eV": -8.118}}, "mechanism": "oxidation in several steps", "lowest_path_found": [{"point": "the reactants' complex", "molecules": "Si₃H₇O₂⁻ + H₂O₂", "free_energy_at_25_C_kJ_per_mol": {"ωB97M-V": -27.2, "PBE0-D3(BJ)": -34.4, "r²SCAN-D4": -41.0, "LC-ωPBE-D3(BJ)": -24.6, "CCSD(T)": -28.3, "ωB97M-V in C-PCM": -49.7}, "energy_without_thermal_terms_by_ωB97M-V_kJ_per_mol": -73.4, "centre": "Si2", "centre's_charge": 1.11, "centre's_neighbours": [{"atoms": "Si2–Si5", "group": "SiH₃, which leaves", "length_ang": 2.371, "bond_order": 0.86, "charge": 0.24}, {"atoms": "Si2–O1", "group": "O", "length_ang": 1.601, "bond_order": 0.97, "charge": -1.12, "hydrogen_bonds_accepted": 1, "angle_from_the_leaving_atom": 110}, {"atoms": "Si2–O3", "group": "OH", "length_ang": 1.686, "bond_order": 0.69, "charge": -0.94, "hydrogen_bonds_accepted": 0, "angle_from_the_leaving_atom": 107}, {"atoms": "Si2–Si4", "group": "SiH₃", "length_ang": 2.365, "bond_order": 0.9, "charge": 0.29, "angle_from_the_leaving_atom": 110}]}, {"point": "saddle 1", "what": "Between the two ends of its descents, Si2–O6 forms and H8 moves from O6 to O1.", "unstable_mode_per_cm": "111i", "that_mode_mostly_changes": ["Si2–O6"], "free_energy_at_25_C_kJ_per_mol": {"ωB97M-V": -2.2, "PBE0-D3(BJ)": -0.2, "r²SCAN-D4": -9.6, "LC-ωPBE-D3(BJ)": 5.8, "CCSD(T)": 2.0, "ωB97M-V in C-PCM": -26.1}, "energy_without_thermal_terms_by_ωB97M-V_kJ_per_mol": -55.0, "centre": "Si2", "centre's_charge": 1.11, "centre's_neighbours": [{"atoms": "Si2–Si5", "group": "SiH₃, which leaves", "length_ang": 2.371, "bond_order": 0.89, "charge": 0.28}, {"atoms": "Si2–O1", "group": "OH", "length_ang": 1.676, "bond_order": 0.72, "charge": -0.92, "hydrogen_bonds_accepted": 0, "angle_from_the_leaving_atom": 100}, {"atoms": "Si2–O3", "group": "OH", "length_ang": 1.667, "bond_order": 0.75, "charge": -0.93, "hydrogen_bonds_accepted": 0, "angle_from_the_leaving_atom": 101}, {"atoms": "Si2–Si4", "group": "SiH₃", "length_ang": 2.338, "bond_order": 0.9, "charge": 0.31, "angle_from_the_leaving_atom": 109}, {"atoms": "Si2–O6", "group": "O(O)", "length_ang": 2.432, "bond_order": 0.15, "charge": -0.67, "hydrogen_bonds_accepted": 0, "angle_from_the_leaving_atom": 177}]}, {"point": "intermediate 1", "what": "an adduct", "molecules": "Si₃H₉O₄⁻", "free_energy_at_25_C_kJ_per_mol": {"ωB97M-V": -34.4, "PBE0-D3(BJ)": -31.6, "r²SCAN-D4": -43.8, "LC-ωPBE-D3(BJ)": -24.1, "CCSD(T)": -32.2, "ωB97M-V in C-PCM": -58.9}, "energy_without_thermal_terms_by_ωB97M-V_kJ_per_mol": -84.4, "centre": "Si2", "centre's_charge": 1.16, "centre's_neighbours": [{"atoms": "Si2–Si5", "group": "SiH₃, which leaves", "length_ang": 2.385, "bond_order": 0.85, "charge": 0.29}, {"atoms": "Si2–O1", "group": "OH", "length_ang": 1.704, "bond_order": 0.67, "charge": -0.93, "hydrogen_bonds_accepted": 0, "angle_from_the_leaving_atom": 127}, {"atoms": "Si2–O3", "group": "OH", "length_ang": 1.763, "bond_order": 0.56, "charge": -0.96, "hydrogen_bonds_accepted": 0, "angle_from_the_leaving_atom": 88}, {"atoms": "Si2–Si4", "group": "SiH₃", "length_ang": 2.364, "bond_order": 0.87, "charge": 0.24, "angle_from_the_leaving_atom": 119}, {"atoms": "Si2–O6", "group": "O(O)", "length_ang": 1.859, "bond_order": 0.48, "charge": -0.58, "hydrogen_bonds_accepted": 0, "angle_from_the_leaving_atom": 81}]}, {"point": "saddle 2", "what": "Between the two ends of its descents, Si5–O6 forms, Si2–Si5 breaks and O6–O7 breaks.", "unstable_mode_per_cm": "359i", "that_mode_mostly_changes": ["O6–O7", "Si5–O6"], "free_energy_at_25_C_kJ_per_mol": {"ωB97M-V": -18.4, "PBE0-D3(BJ)": -28.5, "r²SCAN-D4": -58.5, "LC-ωPBE-D3(BJ)": 3.4, "CCSD(T)": -27.7, "ωB97M-V in C-PCM": -46.7}, "energy_without_thermal_terms_by_ωB97M-V_kJ_per_mol": -63.7, "centre": "Si2", "centre's_charge": 1.27, "centre's_neighbours": [{"atoms": "Si2–Si5", "group": "SiH₃, which leaves", "length_ang": 2.494, "bond_order": 0.64, "charge": 0.24}, {"atoms": "Si2–O1", "group": "OH", "length_ang": 1.695, "bond_order": 0.67, "charge": -0.93, "hydrogen_bonds_accepted": 0, "angle_from_the_leaving_atom": 90}, {"atoms": "Si2–O3", "group": "OH", "length_ang": 1.742, "bond_order": 0.57, "charge": -0.92, "hydrogen_bonds_accepted": 1, "angle_from_the_leaving_atom": 164}, {"atoms": "Si2–Si4", "group": "SiH₃", "length_ang": 2.371, "bond_order": 0.85, "charge": 0.23, "angle_from_the_leaving_atom": 92}, {"atoms": "Si2–O6", "group": "O(O)", "length_ang": 1.713, "bond_order": 0.66, "charge": -0.59, "hydrogen_bonds_accepted": 0, "angle_from_the_leaving_atom": 72}], "other_changing_bonds": [{"atoms": "Si5–O6", "length_ang": 2.54, "bond_order": 0.15}, {"atoms": "O6–O7", "length_ang": 1.609, "bond_order": 0.82}]}, {"point": "the products' complex", "molecules": "Si₃H₇O₃⁻ + H₂O", "free_energy_at_25_C_kJ_per_mol": {"ωB97M-V": -578.1, "PBE0-D3(BJ)": -556.4, "r²SCAN-D4": -576.5, "LC-ωPBE-D3(BJ)": -564.7, "CCSD(T)": -588.7, "ωB97M-V in C-PCM": -598.1}, "energy_without_thermal_terms_by_ωB97M-V_kJ_per_mol": -625.7, "centre": "Si2", "centre's_charge": 1.53, "centre's_neighbours": [{"atoms": "Si2–Si5", "group": "SiH₃(O), which leaves", "length_ang": 3.128, "bond_order": 0, "charge": 1.03}, {"atoms": "Si2–O1", "group": "OH", "length_ang": 1.676, "bond_order": 0.68, "charge": -0.93, "hydrogen_bonds_accepted": 0}, {"atoms": "Si2–O3", "group": "O", "length_ang": 1.581, "bond_order": 1.03, "charge": -1.15, "hydrogen_bonds_accepted": 1}, {"atoms": "Si2–Si4", "group": "SiH₃", "length_ang": 2.353, "bond_order": 0.84, "charge": 0.22}, {"atoms": "Si2–O6", "group": "O(Si)", "length_ang": 1.666, "bond_order": 0.65, "charge": -1.03, "hydrogen_bonds_accepted": 0}]}], "barrier": {"at_25_C_kJ_per_mol": {"ωB97M-V": 24.9, "PBE0-D3(BJ)": 34.2, "r²SCAN-D4": 31.3, "LC-ωPBE-D3(BJ)": 30.4, "CCSD(T)": 30.3, "ωB97M-V in C-PCM": 23.6}, "range_over_the_methods_kJ_per_mol": 10.6, "that_range_as_percent_of_ωB97M-V's_barrier": 43, "by_ωB97M-V_it_runs": "from the reactants' complex to saddle 1", "its_parts_by_ωB97M-V_kJ_per_mol": {"energy_in_a_vacuum": 7.0, "the_continuum": 11.4, "zero_point_energy": 1.5, "thermal_enthalpy": -2.9, "minus_T_times_entropy": 7.9}, "the_same_rise_by_the_structures'_B3LYP-D4_kJ_per_mol": 37.3}, "rates": [{"celsius": 25, "barrier_by_ωB97M-V_kJ_per_mol": 24.9, "log10_of_the_rate_per_second_with_1_mol_per_L_of_etchant": {"ωB97M-V": 8.4, "PBE0-D3(BJ)": 6.8, "r²SCAN-D4": 7.3, "LC-ωPBE-D3(BJ)": 7.5, "CCSD(T)": 7.5, "ωB97M-V in C-PCM": 8.7}, "log10_of_the_dilute_rate_constant_from_the_separate_reactants_by_ωB97M-V_L_per_mol_s": "so high that the reactants' meeting would limit it"}, {"celsius": 80, "barrier_by_ωB97M-V_kJ_per_mol": 25.9, "log10_of_the_rate_per_second_with_1_mol_per_L_of_etchant": {"ωB97M-V": 9.0, "PBE0-D3(BJ)": 7.7, "r²SCAN-D4": 8.1, "LC-ωPBE-D3(BJ)": 8.2, "CCSD(T)": 8.2, "ωB97M-V in C-PCM": 9.2}}], "another_path": {"mechanism": "oxidation in several steps", "points": ["the reactants' complex", {"point": "saddle 3", "what": "Between the two ends of its descents, Si5–O6 forms and H8 moves from O6 to O1.", "unstable_mode_per_cm": "72i", "that_mode_mostly_changes": ["O6–H8", "Si5–O6"], "free_energy_at_25_C_kJ_per_mol": {"ωB97M-V": -1.0, "PBE0-D3(BJ)": 0.3, "r²SCAN-D4": -8.7, "LC-ωPBE-D3(BJ)": 7.0, "CCSD(T)": 3.9, "ωB97M-V in C-PCM": -25.0}, "energy_without_thermal_terms_by_ωB97M-V_kJ_per_mol": -54.5, "centre": "Si2", "centre's_charge": 1.06, "centre's_neighbours": [{"atoms": "Si2–Si5", "group": "SiH₃(O), which leaves", "length_ang": 2.335, "bond_order": 0.92, "charge": 0.38}, {"atoms": "Si2–O1", "group": "OH", "length_ang": 1.678, "bond_order": 0.72, "charge": -0.92, "hydrogen_bonds_accepted": 0, "angle_from_the_leaving_atom": 109}, {"atoms": "Si2–O3", "group": "OH", "length_ang": 1.667, "bond_order": 0.75, "charge": -0.94, "hydrogen_bonds_accepted": 0, "angle_from_the_leaving_atom": 109}, {"atoms": "Si2–Si4", "group": "SiH₃", "length_ang": 2.355, "bond_order": 0.93, "charge": 0.32, "angle_from_the_leaving_atom": 118}], "other_changing_bonds": [{"atoms": "Si5–O6", "length_ang": 2.272, "bond_order": 0.18}, {"atoms": "O6–H8", "length_ang": 2.486, "bond_order": 0}]}, {"point": "intermediate 2", "what": "an intermediate with the bond whole", "molecules": "Si₃H₉O₄⁻", "free_energy_at_25_C_kJ_per_mol": {"ωB97M-V": -10.6, "PBE0-D3(BJ)": -11.6, "r²SCAN-D4": -20.0, "LC-ωPBE-D3(BJ)": -3.2, "CCSD(T)": -6.6, "ωB97M-V in C-PCM": -37.2}, "energy_without_thermal_terms_by_ωB97M-V_kJ_per_mol": -62.8, "centre": "Si2", "centre's_charge": 1.02, "centre's_neighbours": [{"atoms": "Si2–Si5", "group": "SiH₃(O), which leaves", "length_ang": 2.357, "bond_order": 0.91, "charge": 0.46}, {"atoms": "Si2–O1", "group": "OH", "length_ang": 1.681, "bond_order": 0.72, "charge": -0.92, "hydrogen_bonds_accepted": 0, "angle_from_the_leaving_atom": 113}, {"atoms": "Si2–O3", "group": "OH", "length_ang": 1.675, "bond_order": 0.73, "charge": -0.94, "hydrogen_bonds_accepted": 0, "angle_from_the_leaving_atom": 111}, {"atoms": "Si2–Si4", "group": "SiH₃", "length_ang": 2.356, "bond_order": 0.94, "charge": 0.32, "angle_from_the_leaving_atom": 115}]}, {"point": "saddle 4", "what": "Between the two ends of its descents, Si2–O6 forms, Si2–Si5 breaks and O6–O7 breaks.", "unstable_mode_per_cm": "461i", "that_mode_mostly_changes": ["O6–O7", "Si2–O6"], "free_energy_at_25_C_kJ_per_mol": {"ωB97M-V": 13.1, "PBE0-D3(BJ)": 3.4, "r²SCAN-D4": -26.5, "LC-ωPBE-D3(BJ)": 35.9, "CCSD(T)": 7.4, "ωB97M-V in C-PCM": -13.7}, "energy_without_thermal_terms_by_ωB97M-V_kJ_per_mol": -26.6, "centre": "Si2", "centre's_charge": 1.05, "centre's_neighbours": [{"atoms": "Si2–Si5", "group": "SiH₃(O), which leaves", "length_ang": 2.44, "bond_order": 0.69, "charge": 0.58}, {"atoms": "Si2–O1", "group": "OH", "length_ang": 1.683, "bond_order": 0.71, "charge": -0.92, "hydrogen_bonds_accepted": 0, "angle_from_the_leaving_atom": 109}, {"atoms": "Si2–O3", "group": "OH", "length_ang": 1.685, "bond_order": 0.69, "charge": -0.93, "hydrogen_bonds_accepted": 0, "angle_from_the_leaving_atom": 113}, {"atoms": "Si2–Si4", "group": "SiH₃", "length_ang": 2.35, "bond_order": 0.92, "charge": 0.31, "angle_from_the_leaving_atom": 119}, {"atoms": "Si2–O6", "group": "O(O)(Si)", "length_ang": 2.348, "bond_order": 0.23, "charge": -0.62, "hydrogen_bonds_accepted": 0, "angle_from_the_leaving_atom": 44}], "other_changing_bonds": [{"atoms": "Si5–O6", "length_ang": 1.807, "bond_order": 0.47}, {"atoms": "O6–O7", "length_ang": 1.618, "bond_order": 0.79}]}, "the products' complex"], "barrier_at_25_C_kJ_per_mol": {"ωB97M-V": 40.3, "PBE0-D3(BJ)": 37.7, "r²SCAN-D4": 32.2, "LC-ωPBE-D3(BJ)": 60.5, "CCSD(T)": 35.6, "ωB97M-V in C-PCM": 35.9}}, "net_reaction": {"about": "That bond's reaction with the neutral reagent, between separate molecules in the continuum with no explicit water, each at 1 mol/L but for water, which is pure. The path's own products may differ from these, as by taking up water. Against eight measured equilibria, ωB97M-V's net reactions are 28 kJ/mol (109%) too favourable for the four in which HF replaces a borate's OH, and 6 (47%) off on average for the rest.", "smiles": "OO + O[Si](O)([SiH3])[SiH3] >> O + O[Si](O)([SiH3])O[SiH3]", "free_energy_at_25_C_kJ_per_mol": {"ωB97M-V": -546.1, "PBE0-D3(BJ)": -519.1, "r²SCAN-D4": -534.9, "LC-ωPBE-D3(BJ)": -534.3, "CCSD(T)": -556.0, "ωB97M-V in C-PCM": -548.6}, "energy_without_thermal_terms_by_ωB97M-V_kJ_per_mol": -561.4}, "other_saddles_or_held_points": {"about": "These are the structures' own B3LYP-D4 energies, with no thermal terms, above the reactants' complex. None is on the paths above.", "list": [{"between": ["intermediate 2", "intermediate 1"], "is_a_saddle": true, "energy_kJ_per_mol": 34.3, "changing_bonds_ang": ["Si–O 2.75", "Si–O 2.22"]}]}, "starts_in_the_search": 10407, "series": ["Si–SiH₃, with OH or SiH₃ on the centre, in which what changes is the number of SiH₃ groups on the centre", "Si(SiH₃)–SiH₃, with H or OH on the centre, in which what changes is the number of OH groups on the centre", "Si(SiH₃)–SiH₃, with OH or F on the centre, in which what changes is the number of F groups on the centre", "M(OH)₂ with two M′H₃ groups, one of which leaves, in which what changes is the elements M and M′", "Si(SiH₃)(OH)₂–SiH₃ with each etchant"], "structures_ang": {"the separate cluster": ["O -1.272 -1.494 0.429", "Si -0.250 -0.180 0.429", "O -0.117 0.490 1.946", "Si -1.259 1.321 -1.077", "Si 1.951 -0.820 -0.104", "H -1.014 -2.288 0.924", "H -0.899 0.903 2.347", "H -2.605 1.724 -0.587", "H -0.422 2.542 -1.217", "H -1.409 0.693 -2.417", "H 2.867 0.349 -0.034", "H 1.998 -1.378 -1.482", "H 2.433 -1.861 0.844"], "the reactants' complex": ["O 0.888 0.273 -1.368", "Si 0.263 -0.366 -0.040", "O -1.311 -0.919 -0.285", "Si 1.416 -2.272 0.751", "Si 0.147 1.268 1.675", "O -0.816 1.354 -2.891", "O -2.026 1.176 -2.123", "H -0.092 0.915 -2.275", "H -1.813 -0.304 -0.858", "H 0.777 -2.860 1.964", "H 2.817 -1.926 1.128", "H 1.493 -3.354 -0.274", "H -0.685 2.433 1.247", "H -0.450 0.759 2.946", "H 1.492 1.811 2.029", "H -2.101 2.012 -1.628"], "saddle 1": ["O 0.186 -0.657 -1.942", "Si 0.378 -0.041 -0.395", "O 0.765 1.577 -0.293", "Si -1.247 -0.706 1.149", "Si 2.450 -1.037 0.184", "O -1.781 0.870 -1.045", "O -1.776 2.298 -0.707", "H -0.628 -0.290 -2.332", "H -0.043 2.136 -0.397", "H -0.697 -1.545 2.265", "H -1.883 0.466 1.815", "H -2.309 -1.539 0.521", "H 3.586 -0.673 -0.716", "H 2.869 -0.655 1.566", "H 2.368 -2.528 0.176", "H -2.237 2.325 0.150"], "intermediate 1": ["O -0.473 2.011 -0.348", "Si 0.046 0.480 0.191", "O 1.449 1.173 1.004", "Si 1.274 -0.724 -1.431", "Si -0.512 -0.580 2.254", "O -1.573 -0.295 -0.294", "O -2.092 0.124 -1.609", "H -1.235 1.932 -0.943", "H 1.893 1.868 0.494", "H 1.932 -1.920 -0.822", "H 0.462 -1.259 -2.571", "H 2.378 0.071 -2.051", "H 0.699 -1.038 2.997", "H -1.189 0.401 3.159", "H -1.419 -1.762 2.192", "H -1.639 -0.482 -2.224"], "saddle 2": ["O 1.802 -0.286 -0.945", "Si 0.477 0.238 -0.026", "O 1.380 1.059 1.217", "Si -0.491 -1.437 1.344", "Si -1.053 -0.281 -1.926", "O -0.380 1.664 -0.436", "O -0.170 2.987 0.455", "H 2.657 -0.193 -0.497", "H 1.803 0.509 1.890", "H -0.770 -2.690 0.583", "H -1.811 -0.969 1.865", "H 0.312 -1.835 2.541", "H -0.925 0.550 -3.164", "H -2.507 -0.246 -1.571", "H -0.825 -1.689 -2.401", "H 0.501 2.620 1.072"], "the products' complex": ["O -1.311 1.130 -2.133", "Si -0.374 0.703 -0.810", "O 1.138 1.158 -0.896", "Si -1.439 1.489 1.135", "Si 0.078 -2.346 -0.279", "O -0.593 -0.948 -0.813", "O 2.751 0.174 0.944", "H -1.258 2.057 -2.406", "H 2.140 0.543 0.231", "H -0.739 1.022 2.367", "H -1.458 2.980 1.194", "H -2.857 1.039 1.252", "H 0.074 -2.395 1.205", "H -0.726 -3.476 -0.804", "H 1.477 -2.483 -0.756", "H 3.097 -0.649 0.570"], "saddle 3": ["O 1.456 -0.178 -1.480", "Si 0.321 -0.505 -0.288", "O -1.115 -1.022 -0.961", "Si 1.215 -2.380 0.823", "Si -0.077 1.435 0.948", "O -0.708 1.947 -1.173", "O -2.059 1.459 -1.472", "H 1.266 0.651 -1.952", "H -1.671 -0.251 -1.235", "H 0.310 -2.815 1.924", "H 2.534 -2.055 1.434", "H 1.414 -3.548 -0.082", "H -1.506 1.769 1.224", "H 0.386 1.124 2.371", "H 0.819 2.586 0.638", "H -2.586 1.782 -0.718"], "intermediate 2": ["O -1.312 -0.800 -1.752", "Si -0.593 0.093 -0.523", "O 0.004 1.517 -1.172", "Si -2.445 0.664 0.818", "Si 1.114 -1.091 0.589", "O 2.136 0.538 0.874", "O 2.594 1.141 -0.379", "H -0.724 -1.327 -2.316", "H 0.982 1.569 -1.060", "H -2.033 1.580 1.918", "H -3.518 1.348 0.041", "H -3.048 -0.545 1.447", "H 2.246 -1.573 -0.280", "H 0.344 -2.446 0.527", "H 1.186 -1.081 2.092", "H 3.067 0.411 -0.823"], "saddle 4": ["O -1.068 1.262 1.929", "Si -0.434 0.078 0.914", "O -0.077 -1.180 1.978", "Si -2.284 -0.505 -0.412", "Si 1.552 0.980 -0.181", "O 1.059 -0.668 -0.736", "O 1.870 -1.502 -1.862", "H -0.424 1.864 2.333", "H 0.514 -1.854 1.611", "H -3.585 -0.503 0.321", "H -2.107 -1.865 -0.994", "H -2.424 0.446 -1.551", "H 1.529 2.258 0.702", "H 2.981 0.623 0.106", "H 1.438 1.682 -1.501", "H 1.461 -1.116 -2.655"]}, "run_times": ["search by a learned potential (OrbMol-v2) plus a model of solvation, 3 runs (13 to 16 atoms): 25 to 1,211 s each on 16 vCPUs (AMD EPYC).", "convergence of saddles, with the descents to their ends, by B3LYP-D4 in C-PCM water, in PySCF, 5 runs (16 atoms): 239 to 479 s each on 4 vCPUs (AMD EPYC, Intel Xeon).", "relaxation of the lowest candidates by B3LYP-D4 in C-PCM water, in PySCF, 9 runs (3 to 16 atoms): 15 to 648 s each on 4 vCPUs (AMD EPYC, Intel Xeon).", "vibrations by B3LYP-D4 in C-PCM water, in PySCF, 9 runs (14 to 16 atoms): 86 to 255 s each on 16 vCPUs (AMD EPYC, Intel Xeon).", "def2-TZVPD single points in PySCF, in four functionals in SMD water, and in ωB97M-V also in C-PCM and a vacuum, 14 runs (3 to 16 atoms): 17 to 318 s each on 4 vCPUs (AMD EPYC).", "vibrations by B3LYP-D4 in C-PCM water, in PySCF, 4 runs (3 to 13 atoms): 7 to 368 s each on 4 vCPUs (AMD EPYC).", "search by a learned potential (OrbMol-v2) plus a model of solvation, 3 runs (3 to 4 atoms): 10 to 60 s each on 4 vCPUs (AMD EPYC)."]}